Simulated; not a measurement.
{"formula": "LaFeGa", "space_group": "C2/m", "property": "orbital make-up of the electronic states", "method": {"name": "r²SCAN, with Löwdin's projections of the states", "program": "our DFT code", "known_error": "In our tests on 61 crystals, our DFT code and VASP agreed within 0.05 eV on a centre and 1 point on a share nine times in ten, but another choice of orbitals often changes a share by 10 to 60% of itself, and typically moves a centre by 0.1 eV, or by 0.3 for an early metal's d and 0.7 for a metal's p."}, "notes": ["Our DFT code projects the states on free atoms' orbitals, made orthogonal by Löwdin's method, and our own script averages over energy, so counts and shares are approximate.", "A shell's centre is the mean energy of the middle 80% of its filled states, over all its element's atoms, and its marks are the means around their 10% and 90% points. Its count includes its share of the bonds, so a formally empty shell has one too.", "Energies are from the Fermi level, and states are counted down to −12 eV, or −17 for La 5d, Ga 4s and Ga 4p. A shell may have gaps between its marks, so its centre is a mean and needn't be a level. Weight in a distant band can pull a mark far out, and the centre too.", "Densities of states are of both spins, and are converged to about 5%, except beside narrow peaks and in dips. Those at the Fermi level are averaged over about 0.1 eV, so beside a steep edge they take in its tail.", "The rest of the states lies in shells that aren't named, such as most elements' outer s, or in no orbital, as between the atoms. Most metals' empty p shells aren't projected on, so their neighbours' counts and shares take in part of that weight.", "The d shell of La is wide enough to take in part of the neighbours' states, so its weight in the filled states and at the Fermi level can be too high.", "The f shell of La is empty in the free atom, so its count is mixed in from other states, and its weight in the filled states and at the Fermi level depends much on the projection.", "The remaining notes are on the crystal's structure and ground state.", "r²SCAN puts the magnetic metals Cr, Fe and Co too low in energy beside many of their compounds, so one that has been made can seem unstable, most of all where that element is among its competing phases.", "r²SCAN can give a metal moments that are too large, or that the real one lacks, and can choose the wrong order."], "structure": {"cell": {"a": 11.953, "b": 4.213, "c": 5.271, "beta": 102.53}, "sites": [["La", "4i", 0.114, 0, 0.3294], ["Fe", "4i", 0.2081, 0, 0.8999], ["Ga", "4i", 0.4059, 0, 0.1735]], "relaxed_in": "r²SCAN", "starting_structure": "a calculated one from the Alexandria database"}, "values": {"filled_shells": {"La 5d": {"electrons_per_atom": 2.2, "centre_eV": -2.09, "lower_mark_eV": -5.7, "upper_mark_eV": -0.4}, "La 4f": {"electrons_per_atom": 0.2, "centre_eV": -1.38, "lower_mark_eV": -3.6, "upper_mark_eV": -0.3}, "Fe 3d": {"electrons_per_atom": 6.8, "centre_eV": -2.29, "lower_mark_eV": -3.7, "upper_mark_eV": -0.8}, "Ga 4s": {"electrons_per_atom": 1.2, "centre_eV": -6.45, "lower_mark_eV": -7.5, "upper_mark_eV": -3.2}, "Ga 4p": {"electrons_per_atom": 2.3, "centre_eV": -2.06, "lower_mark_eV": -4.4, "upper_mark_eV": -0.5}}, "states_at_the_fermi_level_per_eV_per_atom": 0.5, "mean_states_per_eV_per_atom_in_ranges_from_the_fermi_level": {"−1.5 to 0 eV": 0.9, "−0.3 to 0 eV": 0.6, "0 to 0.3 eV": 0.56, "0 to 1.5 eV": 0.88}, "shares_at_the_fermi_level_percent": {"La 5d": 35, "Fe 3d": 33, "Ga 4p": 18, "La 4f": 4, "Ga 4s": 2, "the rest": 8}, "states_at_the_fermi_level_per_eV_per_atom_of_its_element": {"La 5d": 0.53, "La 4f": 0.065, "Fe 3d": 0.49, "Ga 4s": 0.027, "Ga 4p": 0.27}}, "ground_state": {"method": "r²SCAN", "program": "our DFT code", "energy_above_hull_meV_per_atom": 184, "magnetic_order": "ferromagnetic"}, "notes_on_the_results": {"notes": ["Within 1.5 eV of the Fermi level the density of states, per eV and atom and averaged over about 0.1 eV, is highest (1.34) at −1.00 eV. Within 1.5 eV of the Fermi level it is lowest (0.49) at +0.05 eV."]}, "run_times": {"this_property": ["Our DFT code, r²SCAN single point with density of states (6 atoms, 567 k-points, 3,757-point k-mesh for the density of states, spin-polarised): 2.5 min on 16 vCPUs (Intel Xeon)."]}}